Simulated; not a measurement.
{"formula": "Y3NbO7", "space_group": "C222_1", "property": "lattice thermal conductivity", "of": {"temperature_K": 600}, "method": {"name": "the phonons' Boltzmann equation with three-phonon, four-phonon and isotope scattering, and wave-like tunnelling between branches, on forces from r²SCAN", "program": "The DFT code, phono3py 4.13 and FourPhonon 1.3, with our own scripts for the force constants", "known_error": "In our tests near 300 K, some in PBEsol, crystals that were too anharmonic for this method or had imaginary modes came out at 0.3 to 4 times the measured value."}, "notes": ["The crystal is taken as perfectly ordered, and any mixing of its elements on one kind of site, as in a solid solution, would usually lower the conductivity, and greatly if their masses differ widely.", "An element's sites are numbered in the order in which the structure lists them.", "Wavevectors q are in the reciprocal axes of the conventional cell. After ≡ comes the shortest equivalent one.", "The remaining notes are on the crystal's structure and ground state.", "In a wide-gap oxide of Ti, V, Nb, Ta, Mo or W, the gap in r²SCAN is typically 0 to 15% below the measured edge of absorption, by our tests."], "caution": "Some of these results are doubtful; see the notes after them.", "structure": {"cell": {"a": 7.514, "b": 10.486, "c": 7.428}, "sites": [["Y", "4a", 0.0353, 0, 0], ["Y", "8c", 0.2322, 0.2681, 0.759], ["Nb", "4a", 0.5024, 0, 0], ["O", "4b", 0, 0.1289, 0.25], ["O", "4b", 0, 0.5691, 0.25], ["O", "4b", 0, 0.8604, 0.25], ["O", "8c", 0.1787, 0.372, 0.0447], ["O", "8c", 0.2057, 0.3769, 0.4767]], "relaxed_in": "r²SCAN", "starting_structure": "a calculated one from the Alexandria database"}, "values": {"conductivity_W_per_m_K": null}, "ground_state": {"method": "r²SCAN", "program": "dft", "energy_above_hull_meV_per_atom": 7, "magnetic_order": "none"}, "notes_on_the_results": {"notes": ["The conductivity isn't settled, since at 600 K the calculated widths of its phonons are on average 10.5% of their frequencies, and we trust this perturbation theory only up to 8%. The fitted force constants give no imaginary phonon.", "The solution itself came to 1.66 W/(m K), as a mean over directions. That and the figures below may be far off, and count as no values. In our tests, crystals that were too anharmonic mostly came out at 0.4 to 0.9 times their measured conductivities, but CuI at 4 times. The force constants were fitted to the forces in 70 randomly displaced supercells, with Born charges found by perturbation theory with r²SCAN.", "By direction, the solution came to 1.51 W/(m K) along a, 1.52 along b and 1.94 along c.", "The heat capacity is 2.91 MJ/(m³ K). In displacements as large as classical thermal motion's, the cubic forces are 20% of the harmonic ones. The strongest bonds set that figure, which says little of a loosely held atom. Over all the modes, most of which carry little heat, the phonons' widths are on average 10.5% of their frequencies. Four-phonon collisions make 30% of the scattering of those that carry the heat.", "Half of the heat is carried by phonons below 66 cm⁻¹, and nine tenths below 350, in a spectrum that reaches 860. Half is carried by free paths of over 4.1 nm, in modes that hold 0.43% of the heat capacity. Half is carried by phonons that are faster than 3.1 km/s, and half by those that live longer than 1.6 ps. These medians follow whichever modes still carry the heat, so more scattering can raise them.", "By frequency, in steps of 100 cm⁻¹ from zero, the shares of the heat are 65, 17, 6, 4, 2 and 2%, with 4% above 600. By branch, counted from the lowest at each wavevector, the first 6 carry 17, 33, 11, 3, 2 and 2%, and the other 60 together 31%.", "These are the 8 modes with the largest shares of the heat on this mesh of 250 wavevectors, each with its number of equivalent wavevectors, its frequency, speed and lifetime, and their joint share: branch 1 at q = (0, 0, 1/5), ×2, 37 cm⁻¹, 4.0 km/s, 13 ps, 7.2%; branch 2 at q = (1/5, 0, 0), ×2, 35 cm⁻¹, 3.7 km/s, 14 ps, 6.8%; branch 2 at q = (0, 1/5, 1/5), ×4, 44 cm⁻¹, 3.7 km/s, 6.8 ps, 5.1%; branch 2 at q = (0, 1/5, 0), ×2, 28 cm⁻¹, 4.2 km/s, 12 ps, 4.7%; branch 2 at q = (0, 0, 1/5), ×2, 38 cm⁻¹, 4.1 km/s, 7.5 ps, 4.4%; branch 3 at q = (0, 0, 1/5), ×2, 66 cm⁻¹, 6.9 km/s, 2.4 ps, 4.0%; branch 3 at q = (0, 1/5, 0), ×2, 46 cm⁻¹, 7.0 km/s, 2.7 ps, 2.9%; branch 2 at q = (1/5, 1/5, 0), ×4, 43 cm⁻¹, 3.4 km/s, 3.7 ps, 2.3%. The modes nearest Γ also stand for the longer waves that the mesh misses, so their shares, and those of the lowest frequencies, depend on the mesh. The four-phonon rates are sampled at random, so the lifetime and share of a mode that is scattered mostly that way can be far off.", "It would be 25% higher without four-phonon scattering, the same with one isotope of each element, and the same by relaxation times. Tunnelling between modes gives 59% of it, or 0.98 W/(m K), which is left out of the shares of the heat above. Our own correction for the longest sound waves, which phono3py's mesh samples poorly, gives 8% of the conductivity. In grains of 100 nm, whose walls scatter every phonon, it is 1.56 W/(m K), or 94% as much. Of the heat in those grains, tunnelling aside, half is carried below 73 cm⁻¹ and nine tenths below 389, and the lowest three branches carry 55%. With the bulk crystal's tunnelling, the conductivity within such a grain is 1.44 W/(m K) along a, 1.45 along b and 1.79 along c. Tunnelling isn't calculated again for the mean values without four-phonon scattering, with one isotope of each element and in grains, but is held at 0.98 W/(m K).", "By the fitted force constants, the lowest optical mode at Γ is 84 cm⁻¹, with 49% of its kinetic energy on O (44% on O4) and 48% on Y (37% on Y1 and 11% on Y2); and the lowest mode of the waves that double the cell, at the zone-boundary point q = (1, 0, 0) ≡ (0, 1, 0), is 23 cm⁻¹, with 51% of its kinetic energy on O (36% on O4) and 48% on Y (27% on Y2 and 20% on Y1). Under 40 cm⁻¹ the fit can be off by tens of cm⁻¹, and can hide a weak instability.", "At 600 K its phonons are strongly damped. Heat then also shifts their frequencies, which is left out, and can change the value by a third or more.", "In its harmonic spectrum, by frozen waves, a mode at Γ or on the zone's boundary is too soft, beside the calculation's noise, to be sure of its frequency or that it's real."]}, "run_times": {"this_property": ["Drawing of randomly displaced supercells: 3 s on 4 vCPUs (AMD EPYC).", "r²SCAN single point, 64 runs: from 10 s (88 atoms, 4 k-points) to 36 s (110 atoms, 2×2×2 k-mesh) on 16 vCPUs (AMD EPYC), summing to 20 min.", "r²SCAN single point, 10 runs (66 atoms, 4 k-points): 17 to 24 s each on 4 vCPUs (AMD EPYC), summing to 3.6 min.", "r²SCAN DFPT permittivity and Born charges with their ground state (22 atoms, 36 k-points, further k-points of its own for the field's response): 19 s on 16 vCPUs (AMD EPYC).", "phono3py and FourPhonon, phonon Boltzmann transport with three-phonon scattering and randomly sampled four-phonon processes, after a fit of force constants to given forces (22 atoms, 250 three-phonon q-points): 5.5 min on 16 vCPUs (AMD EPYC).", "Together these used 7.1 vCPU-hours."]}}